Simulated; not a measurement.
{"formula": "Cs3Sr(AsO4)2", "space_group": "C2/m", "property": "refractive index and optical absorption", "method": {"name": "r²SCAN by independent particles, moved to HSE06's gap, without excitons, local fields, phonons or spin–orbit coupling", "program": "dft", "known_error": "We have no test on magnets, and in our tests on 54 other crystals with direct gaps over 1.2 eV, it missed the refractive index measured below the gap by 3% on average."}, "notes": ["In a magnet one shift for all transitions is crude, and those within an ion's own shell, which colour many such crystals, are missing. Local fields, which are strong in a molecule or a molecular ion, would lower the index most along its bonds, and can halve the birefringence.", "The onsets share the error of HSE06's gap. We have no test on such magnets, and in our tests on 44 magnetic insulators of 3d metals HSE06 missed the measured gap by 0.7 eV on average.", "Coordinates of k are in the reciprocal axes of the conventional cell.", "The remaining notes are on the crystal's structure and ground state.", "Where the moments lie on non-metals, the gap in r²SCAN can be far narrower than a hybrid functional's.", "r²SCAN can choose the wrong magnetic order, or give one to a crystal that really has none."], "caution": "The crystal's structure or ground state is in some doubt; see the notes after the results.", "structure": {"cell": {"a": 10.924, "b": 6.268, "c": 8.136, "beta": 98.79}, "sites": [["Cs", "2a", 0, 0, 0], ["Cs", "4i", 0.32, 0, 0.2985], ["Sr", "2c", 0, 0, 0.5], ["As", "4i", 0.3576, 0, 0.747], ["O", "4i", 0.2014, 0, 0.7023], ["O", "4i", 0.3897, 0, 0.9614], ["O", "8j", 0.0826, 0.2788, 0.3287]], "relaxed_in": "r²SCAN", "starting_structure": "a calculated one from the Alexandria database"}, "values": {"refractive_index_at_long_wavelengths": 1.82, "electronic_permittivity": 3.31, "refractive_index_at_589_nm": 2.47, "refractive_index_at_589_nm_by_polarisation": {"along b": 1.71, "at 26° from c": 1.73, "at 35° from a": 3.51}, "birefringence_at_long_wavelengths": 0.384, "birefringence_at_589_nm": 1.798, "abbe_number": null, "onset_of_direct_absorption_at_1_per_μm_eV": 2.2, "onset_above_band_gap_eV": 0.03, "onset_of_direct_absorption_at_10_per_μm_eV": 2.2, "direct_absorption_at_589_nm_per_μm": 0, "efficiency_of_an_ideal_solar_cell_0.5_μm_thick_by_direct_absorption_percent": 16.2}, "ground_state": {"method": "r²SCAN", "program": "dft", "energy_above_hull_meV_per_atom": 55, "magnetic_order": "ferromagnetic", "kind_of_order_is_decided_in_this_method": false}, "notes_on_the_results": {"notes": ["Every transition is moved up by 0.91 eV, which makes the least direct gap 2.20 eV, as in HSE06. The band gap in HSE06 is 2.17 eV, and without phonons nothing is absorbed between the two.", "The transition across r²SCAN's least direct gap, at a point near k = (0.57, 0.15, −0.2), is weak: its Kane energy 2|p|²/m is 0.44 eV, as a mean over polarisations. No transition at that point up to 3.0 eV higher has a mean Kane energy of 1 eV. But absorption is strong just above that gap, so the transition across the least direct gap doesn't describe the edge.", "Some polarisation reaches 1 per μm at 2.20 eV, and each has done so by 2.95 eV. But they don't all reach it at once until 6.34 eV.", "Up to 9 eV, the mean ε₂, smoothed by 0.1 eV, has peaks of 4.6 at 2.3 eV, 1.3 at 3.1 eV and 3.3 at 8.3 eV.", "The mean index doesn't rise from 656 nm to 486, where it is 2.08 and 1.14, so it has no Abbe number.", "Sunlight (AM1.5G) offers 11.1 mA/cm² above the band gap of 2.17 eV, of which a film 500 nm thick on a mirror, with no reflection at its front, absorbs 9.4. With only the radiative loss of a perfect absorber with that gap, a film's efficiency would be 16.2%.", "The remaining notes are on the crystal's structure and ground state.", "The crystal's relaxation began in space group P-3m1 with 14 atoms in the primitive cell, and didn't keep that symmetry.", "The magnetic order is undecided, since the lowest states are too close to rank with confidence.", "The gap depends on the order: in r²SCAN and on the same k-points, another state, with opposed spins and no net moment, has a gap that is 0.11 eV wider."]}, "run_times": {"this_property": ["HSE06 single point with band energies (14 atoms, 30 k-points, bands at 6 k-points, spin-polarised): 33 s on 16 vCPUs (AMD EPYC).", "r²SCAN single point with independent-particle optics (14 atoms, 144 k-points, 72-point k-mesh for the optics, 117 bands, k·p interpolation between the k-points, spin-polarised): 58 s on 16 vCPUs (Intel Xeon).", "r²SCAN single point with independent-particle optics (14 atoms, 144 k-points, 1 k-point for the optics, 25 empty bands, spin-polarised): 50 s on 16 vCPUs (Intel Xeon).", "Together these used 38 vCPU-minutes."]}}